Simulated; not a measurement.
{"formula": "Au0.254Pt0.746", "space_group": "Fm-3m", "property": "random alloy", "of": {"alloy": "Au1-xPtx", "x": 0.746}, "method": {"name": "r²SCAN on a special quasirandom cell of 63 atoms, at 0 K and without the entropy of mixing", "program": "The DFT code, and icet 4.0 for the arrangement", "known_error": "In our tests on six alloys of two metals, the mixing energy missed the measured or fitted one by 17 meV per atom on average, and by 48 in Cu–Au."}, "notes": ["Neither end member was found to have moments, and the cell was calculated without spin.", "The distances are means over each shared site's 12 nearest atoms.", "The formation energy is relative to fcc Pt and fcc Au.", "Our list of phases has no other structure of this formula, so none was compared."], "values": {"mixing_energy_meV_per_atom": 45.7, "interaction_parameter_eV_per_shared_site": 0.241, "formation_energy_eV_per_atom": 0.047, "density_g_per_cm3": 20.54, "volume_Å3_per_atom": 15.81, "volume_above_vegards_law_percent": -0.2, "mean_nearest_neighbour_distances_Å": {"Au–Au": 2.82, "Au–Pt": 2.83, "Pt–Pt": 2.81}}, "structure": {"cell": {"a": 3.984}, "sites": [[{"Au": 0.254, "Pt": 0.746}, "4a", 0, 0, 0]], "relaxed_in": "r²SCAN", "starting_structure": "one between the relaxed Au and Pt, both begun in the structure of Au, which is a measured one from the Crystallography Open Database"}, "ground_state": {"method": "r²SCAN", "program": "dft", "energy_above_hull_meV_per_atom": 46}, "notes_on_the_results": {"notes": ["The mixing energy takes the end members on their usual meshes, and would be 46.5 meV per atom with them on the cell's own k-points. In our tests on small cells of metals, the k-points left errors of up to 4 meV per atom in the mixing energy.", "The structure is the supercell's average, in Au's symmetry, and the atoms lie up to 0.09 Å from its sites. A learned potential took the relaxation's first steps, and DFT finished it."]}, "run_times": {"this_property": ["r²SCAN single point, 11 runs: from 1 s (1 atom, 14×14×14 k-mesh, light settings) to 16 s (1 atom, 7,560 k-points) on 4 vCPUs, summing to 68 s.", "r²SCAN single point (63 atoms, 120 k-points): 54 min on 16 vCPUs (AMD EPYC).", "r²SCAN relaxation, 4 runs (1 atom): from 7 s (17×17×17 k-mesh, 5 steps) to 10 s (23×23×23 k-mesh, 4 steps) on 4 vCPUs, summing to 32 s.", "r²SCAN relaxation (63 atoms, 48 k-points, 5 steps): 60 min on 16 vCPUs (AMD EPYC).", "r²SCAN single point with band energies, 2 runs (1 atom, 14×14×14 k-mesh): 2 s (bands at 332 k-points) and 2 s (bands at 376 k-points) on 4 vCPUs (Intel Xeon).", "r²SCAN single point with density of states (1 atom, 20×20×20 k-mesh): 2 s on 4 vCPUs (Intel Xeon).", "r²SCAN+SOC single point with density of states (1 atom, 20×20×20 k-mesh): 10 s on 4 vCPUs (Intel Xeon).", "The learned potential PET-MAD, first guess at the structure, which DFT may not use (1 atom): 11 s on 4 vCPUs (AMD EPYC).", "The learned potential PET-MAD, relaxations of the shaken end members, with the choice of their supercell (63 atoms): 58 s on 4 vCPUs (AMD EPYC).", "icet and the learned potential PET-MAD, search for a special quasirandom structure, and its relaxation to start DFT from (63 atoms): 44 s on 4 vCPUs (AMD EPYC).", "Together these used 30 vCPU-hours.", "Of these, the runs added for a random alloy's supercell used 30 vCPU-hours.", "Its runs, timed or not, include those on its pure end members."]}}